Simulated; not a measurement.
{"formula": "Li3NiCoMnO6", "space_group": "C2", "property": "refractive index and optical absorption", "method": {"name": "r²SCAN+U by independent particles, moved to HSE06's gap, without excitons, local fields, phonons or spin–orbit coupling", "program": "dft", "known_error": "In our test on pyrite, in which so large a shift was set by d levels, this method put the edge of absorption over 1 eV too high."}, "notes": ["In a magnet one shift for all transitions is crude, and those within an ion's own shell, which colour many such crystals, are missing.", "The onsets share the error of HSE06's gap. In our tests on 44 magnetic insulators of 3d metals, HSE06 missed the measured gap, mostly an edge of absorption, by 0.7 eV on average, and was usually too wide.", "The remaining notes are on the crystal's structure and ground state.", "In our tests on oxides, the gap in r²SCAN with a U missed measured ones by 0.5 eV on average, and was about as often too wide as too narrow.", "r²SCAN+U can choose the wrong magnetic order, or give one to a crystal that really has none."], "caution": "Some of these results are doubtful; see the notes after them.", "values": {"refractive_index_at_long_wavelengths": 2.21, "electronic_permittivity": 4.91, "refractive_index_at_589_nm": 2.32, "refractive_index_at_589_nm_by_polarisation": {"perpendicular to the ab plane": 2.17, "along b": 2.38, "along a": 2.39}, "birefringence_at_long_wavelengths": 0.187, "birefringence_at_589_nm": 0.222, "abbe_number": 15, "onset_of_direct_absorption_at_1_per_μm_eV": 3.42, "onset_above_band_gap_eV": 0.1, "onset_of_direct_absorption_at_10_per_μm_eV": 3.59, "direct_absorption_at_589_nm_per_μm": 0, "efficiency_of_an_ideal_solar_cell_0.5_μm_thick_by_direct_absorption_percent": 1.5}, "structure": {"cell": {"a": 4.962, "b": 8.574, "c": 5.014, "beta": 109.4}, "sites": [["Li", "2a", 0, 0, 0], ["Li", "2a", 0, 0.3328, 0], ["Li", "2a", 0, 0.6704, 0], ["Ni", "2b", 0, 0.1669, 0.5], ["Co", "2b", 0, 0.8336, 0.5], ["Mn", "2b", 0, 0.5, 0.5], ["O", "4c", 0.2223, 0.6654, 0.7264], ["O", "4c", 0.247, 0.4911, 0.2774], ["O", "4c", 0.2498, 0.3442, 0.7246]], "relaxed_in": "r²SCAN+U (U = 2.4 eV on Ni, 2.3 eV on Co and 1.7 eV on Mn)", "starting_structure": "a calculated one from the Materials Project"}, "ground_state": {"method": "r²SCAN+U", "program": "dft", "energy_above_hull_meV_per_atom": 12, "magnetic_order": "antiferromagnetic"}, "notes_on_the_results": {"notes": ["The shift to HSE06's gap, of 1.15 eV, is probably set by d or f levels. It would then be false for the other transitions, and this spectrum far from the real one.", "Every transition is moved up by 1.15 eV, which makes the least direct gap 3.42 eV, as in HSE06. The band gap in HSE06 is 3.33 eV, and without phonons nothing is absorbed between the two.", "The transition across r²SCAN+U's least direct gap is weak: its Kane energy 2|p|²/m is 0.06 eV, as a mean over polarisations. No transition at that point up to 3.0 eV higher has a mean Kane energy of 1 eV.", "The polarisations' onsets lie close together: their spread, from where one reaches 1 per μm to where all do, is 0.03 eV.", "Up to 10 eV, the mean ε₂, smoothed by 0.1 eV, has peaks of 2.0 at 3.7 eV, 4.5 at 4.3 eV and 6.4 at 6.2 eV.", "If this gap lies between the filled and the empty d levels of Co, HSE06 may overstate it, since in pyrite it sets such levels over 1 eV farther apart than GW does (Zhang and Jiang, 2021, Front. Chem. 9, 747972). The onsets would then be too high, and the index too low."]}, "run_times": {"this_property": ["HSE06 single point with band energies (24 atoms, 40 k-points, bands at 8 k-points, spin-polarised): 58 s on 16 vCPUs (AMD EPYC).", "r²SCAN+U single point with independent-particle optics (24 atoms, 224 k-points, 179 bands, k·p interpolation between the k-points, spin-polarised): 4.3 min on 16 vCPUs (Intel Xeon).", "r²SCAN+U single point with independent-particle optics (24 atoms, 224 k-points, 1 k-point for the optics, 61 empty bands, spin-polarised): 2.4 min on 16 vCPUs (Intel Xeon).", "Together these used 2.1 vCPU-hours."]}}